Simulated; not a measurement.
{"formula": "CmMo2O7F", "space_group": "P2/c", "property": "relaxed structure and formation energy", "method": {"name": "r²SCAN", "program": "dft", "known_error": "On compounds of Pa to Cm in our tests, with or without rVV10, it missed over 50 measured formation enthalpies by 0.07 to 0.08 eV per atom and 147 volumes by 2.2% on average."}, "notes": ["DFT took every step of the relaxation. No distortion of lower symmetry was looked for, except any that an order of spins or orbitals brings, so the crystal may be unstable against one.", "The values with spin–orbit coupling rest on a further run, with no atom moved and the spins started along c. All the others leave it out. With Pa to Cm we haven't tested the coupling's effect on the formation energy against measurement, and it can differ much between functionals and between programs.", "The hull is built from a list of measured and predicted phases of these elements, in the same method. Most of those were relaxed by a learned potential and then loosely by DFT, which in a few left the potential's cell as it was.", "In our tests the cohesive energies of 22 transition metals missed by 0.4 eV per atom on average, and a compound carries its elements' errors in proportion.", "In our tests the cohesive energies of Th to Cm missed by up to 1 eV per atom.", "The density takes Cm's mass number as 247.", "A label such as O1 counts that element's sites, in the structure's order.", "Our list of phases has no other structure of this formula, so none was compared.", "Nearly all the compounds of Cm from which the hull is built are copies of like elements' compounds, so a missing competing phase is likelier than usual.", "Curium has no stable isotope, so this crystal is radioactive.", "Its gap is called direct or indirect in the zone of the magnetic cell, which is twice as large as the crystal's primitive cell and folds its bands.", "The gap in r²SCAN is typically 20 to 30% too narrow, by our tests.", "With spin–orbit coupling a gap in r²SCAN is usually too narrow, so it needn't be nearer the real one than the gap without.", "r²SCAN can choose the wrong magnetic order, or give one to a crystal that really has none."], "caution": "Some of these results are doubtful; see the notes after them.", "values": {"formation_energy_eV_per_atom": -2.618, "energy_above_hull_meV_per_atom": 18, "cohesive_energy_eV_per_atom": 5.87, "band_gap_eV": 2.57, "gap_is_direct": true, "least_direct_gap_eV": 2.57, "density_g_per_cm3": 5.51, "volume_Å3_per_atom": 15.62, "magnetic_order": "antiferromagnetic", "kind_of_order_is_decided_in_this_method": true, "net_moment_μB_per_formula_unit": 0.0, "formation_energy_with_spin_orbit_eV_per_atom": -2.61, "band_gap_with_spin_orbit_eV": 1.88, "dimensions_of_bonding": 3, "is_polar": false, "nearest_neighbours_Å": {"Mo–O": 1.7, "Cm–F": 2.24}, "neighbours": {"Cm": "2 F at 2.24 Å and 5 O (2 at 2.38, 2 at 2.39 and 1 at 2.46 Å) [CmF₂O₅ pentagonal bipyramid]", "Mo": "5 O at 1.70 to 2.15 Å [MoO₅ square pyramid; 1 more O at 2.78 Å]", "O1": "2 Mo at 1.96 Å (139° apart) and 1 Cm at 2.46 Å", "O2": "2 Mo at 1.87 and 2.15 Å (106° apart) and 1 Cm at 2.39 Å", "O3": "1 Mo at 1.74 Å and 1 Cm at 2.38 Å", "O4": "1 Mo at 1.70 Å", "F": "2 Cm at 2.24 Å (176° apart)"}, "shortest_distances_of_other_pairs_Å": {"Mo–Mo": 3.21, "Cm–Mo": 3.64}, "lowest_mixture_of_other_formulas": [{"formula": "CmMoO4F", "space_group": "P2_1/c", "share_of_atoms": 0.636, "formation_energy_eV_per_atom": -2.96, "structure_is_by_analogy": true}, {"formula": "MoO3", "space_group": "P2_1/c", "share_of_atoms": 0.364, "formation_energy_eV_per_atom": -2.069, "structure_is_from": "the Materials Project"}], "energy_above_that_mixture_meV_per_atom": 18}, "structure": {"cell": {"a": 4.476, "b": 6.728, "c": 11.41, "beta": 90.69}, "sites": [["Cm", "2e", 0, 0.1928, 0.25], ["Mo", "4g", 0.1057, 0.3388, 0.5955], ["O", "2e", 0, 0.5591, 0.25], ["O", "4g", 0.0014, 0.3541, 0.4364], ["O", "4g", 0.0198, 0.0918, 0.6264], ["O", "4g", 0.4846, 0.3489, 0.5988], ["F", "2f", 0.5, 0.2048, 0.25]], "relaxed_in": "r²SCAN", "before_relaxation": {"source": "a guess, made by putting other elements into another crystal's structure, with its cell estimated from like compounds, by learned potentials and a fit to DFT's volumes", "space_group": "P2/c", "cell": {"a": 4.479, "b": 6.755, "c": 11.459, "beta": 90.5}, "sites": [["Cm", "2e", 0, 0.1903, 0.25], ["Mo", "4g", 0.0981, 0.3419, 0.5956], ["O", "2e", 0, 0.5555, 0.25], ["O", "4g", 0.0017, 0.3529, 0.4365], ["O", "4g", 0.0132, 0.0974, 0.6266], ["O", "4g", 0.4713, 0.3495, 0.5982], ["F", "2f", 0.5, 0.1813, 0.25]]}}, "notes_on_the_results": {"notes": ["Through its 5 O and 2 F, Cm shares edges with 2 Mo, and corners with 2 Cm and 4 Mo. Through its 5 O, Mo shares edges with 1 Cm and 1 Mo, and corners with 2 Cm and 1 Mo (Mo–O–Mo 139°).", "The formation energy is relative to antiferromagnetic distorted double hcp Cm, bcc Mo, O₂ molecules and F₂ molecules.", "The MoO₃ in the mixture lies 28 meV per atom below a measured form, which is in space group Pnma (COD 9014987).", "The relaxed crystal is itself among the listed phases, one built by analogy with a form of YMo₂O₇F.", "Its band edges weren't searched for again with spin–orbit coupling, so its gap with that may be too wide."]}, "run_times": {"relaxation_and_ground_state": ["r²SCAN single point, 7 runs (22 atoms, spin-polarised): from 51 s (24 k-points, light settings) to 92 s (30 k-points) on 4 vCPUs (Intel Xeon), summing to 7.2 min.", "r²SCAN single point, 12 runs (spin-polarised): from 10 s (44 atoms, 12 k-points, light settings) to 91 s (44 atoms, 56 k-points) on 16 vCPUs, summing to 6.7 min.", "r²SCAN relaxation (22 atoms, 30 k-points, spin-polarised, 11 steps): 2.1 min on 16 vCPUs (Intel Xeon).", "r²SCAN single point with band energies, 3 runs (44 atoms, spin-polarised): from 63 s (12 k-points, bands at 11 k-points) to 3.0 min (56 k-points, bands at 59 k-points) on 16 vCPUs (Intel Xeon), summing to 6.5 min.", "r²SCAN+SOC single point with band energies (44 atoms, 12 k-points, bands at 11 k-points): 11 min on 16 vCPUs (Intel Xeon).", "Together these used 7.4 vCPU-hours."]}}